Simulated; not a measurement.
{"material": "AlN/Al₀.₅Ga₀.₅N on Al₀.₆₈₇₅Ga₀.₃₁₂₅N(0001)", "family": "junctions of wurtzite nitrides and oxides", "design": {"substrate": "Al0.6875Ga0.3125N", "face": "0001", "first": "AlN", "second": "Al0.5Ga0.5N"}, "junction": "AlN/Al₀.₅Ga₀.₅N on Al₀.₆₈₇₅Ga₀.₃₁₂₅N(0001)", "substrate": "Al0.6875Ga0.3125N", "face": "0001", "method": "VASP. Each layer is strained to the substrate's lattice and relaxed in r²SCAN+rVV10. Its band edges are HSE06's, plus the shift that spin–orbit coupling gives the valence edge in r²SCAN. A superlattice of the two, relaxed in r²SCAN, lines them up. An alloy's conduction edge is the centre of its lowest unfolded valley.", "check_against_measurements": {"summary": "Against ten measured wurtzite junctions, all with GaN or ZnO as one side, changes in the barrier for holes were worse than predicting none. That comes from ScAlN on GaN, which missed a second-hand value (Jin et al., 2020, as quoted by Lonergan et al., 2026) by 0.79 eV. Our DFT code gives the same barrier within 0.01, and the cause is unchecked. Scandium was left out of these rules after that was seen. The other nine missed by 0.07 on average, where their measured barriers average only 0.11 and none is over 0.25, so they miss the bar too. Of four barriers for electrons, two came out at about half the measured value, and one at over twice it. Larger barriers are unchecked, and the gaps weren't scored.", "properties": {"barrier for electrons": {"bar": "missed, with only four measured junctions against the six needed, which were 0.18 eV off on barriers that average 0.33", "least_change_taken_as_resolved": "0.35 eV"}, "barrier for holes": {"bar": "missed, with an error in a change of 0.25 eV, or 0.09 without one junction with scandium, where predicting no change has 0.17 and the bar is half of that", "least_change_taken_as_resolved": "0.35 eV"}}, "failed": {"barrier for holes, counting one junction with scandium, which was then left out of the family": "an error in a change of 0.25 eV, against a bar of 0.09 and 0.17 for predicting no change"}}, "limits": "The atoms are at rest and the interfaces abrupt. Each layer is taken as coherent and uniform, whether or not it could be grown so. This method's gaps are mostly too small, by up to about 0.3 eV in cubic III–V compounds, 0.5 in cubic II–VI ones and 0.9 in ZnO, so it can close a narrow gap that is really open. On this polar face the layers' polarisation gives them fields. The barriers are the steps at the interfaces, without those. An alloy's small cell can split its top valence bands without any strain, which lifts its valence edge. The small cell also mixes the valleys, so the conduction edge can lie 0.3 eV above the cell's lowest level, and is then uncertain by about 0.1. The line-up is the mean over two cuts of the alloy's cell, of which the first is shown.", "definition": "A barrier is the step in energy that a carrier meets in passing from the first layer into the second, as the mean of the superlattice's two interfaces. For electrons it is the second layer's conduction edge less the first's, and for holes the first layer's valence edge less the second's.", "barriers_eV": {"HSE06": {"electrons": -0.807, "holes": -0.326}, "HSE06 with spin–orbit coupling": {"electrons": -0.807, "holes": -0.327}}, "alignment_as_calculated": "of type I, with both carriers in the second layer, though its smaller barrier is near enough to zero for the method's error to change the type", "fields_along_0001_in_the_superlattices_layers_MV_per_cm": [3.3, -3.5], "first_layer": {"material": "AlN", "cell": "four atoms", "unstrained_a_by_Vegards_law_A": 3.102, "mean_strain_in_plane_percent": 0.81, "strain_along_growth_axis_percent": -0.46, "mean_tensile_stress_in_plane_GPa": 3.9, "mean_bond_lengths_A": {"Al–N": 1.896}, "band_gap_eV": {"HSE06": 5.461, "HSE06 with spin–orbit coupling": 5.461}, "HSE06_valleys_above_conduction_edge_eV": {"Γ": [0.0], "U": [0.79, 0.79, 0.79], "K": [0.88], "M": [1.56, 1.56, 1.56]}, "r2SCAN_splitting_of_top_two_valence_bands_eV": 0.327, "structure_before_relaxing": {"cell_A": [[3.127, 0.0, 0.0], [-1.564, 2.708, 0.0], [0.0, 0.0, 4.946]], "symbols": ["Al", "N", "Al", "N"], "positions_A": [[-0.0, 1.805, 1.237], [-0.0, 1.805, 3.091], [1.564, 0.903, 3.71], [1.564, 0.903, 0.618]]}, "structure_after_relaxing": {"cell_A": [[3.127, 0.0, 0.0], [-1.564, 2.708, 0.0], [0.0, 0.0, 4.947]], "symbols": ["Al", "N", "Al", "N"], "positions_A": [[0.0, 1.805, 1.215], [-0.0, 1.805, 3.114], [1.564, 0.903, 3.688], [1.564, 0.903, 0.64]]}}, "second_layer": {"material": "Al0.5Ga0.5N", "cell": "one special quasirandom structure of 32 atoms", "unstrained_a_by_Vegards_law_A": 3.142, "mean_strain_in_plane_percent": -0.48, "strain_along_growth_axis_percent": 0.39, "mean_tensile_stress_in_plane_GPa": -2.0, "mean_bond_lengths_A": {"Al–N": 1.889, "Ga–N": 1.939}, "band_gap_eV": {"HSE06": 4.328, "HSE06 with spin–orbit coupling": 4.326}, "HSE06_valleys_above_conduction_edge_eV": {"Γ": [0.0], "U": [1.43, 1.44, 1.44], "K": [1.88], "M": [2.31, 2.33, 2.35]}, "r2SCAN_splitting_of_top_two_valence_bands_by_strain_and_the_cells_low_symmetry_eV": 0.026, "structure_before_relaxing": {"cell_A": [[6.254, 0.0, 0.0], [-3.127, 5.416, 0.0], [0.0, 0.0, 10.181]], "symbols": ["Al", "N", "Al", "N", "Ga", "N", "Ga", "N", "Al", "N", "Al", "N", "Ga", "N", "Ga", "N", "Al", "N", "Ga", "N", "Al", "N", "Ga", "N", "Ga", "N", "Al", "N", "Ga", "N", "Al", "N"], "positions_A": [[-0.0, 1.805, 1.273], [-0.0, 1.805, 3.182], [1.564, 0.903, 3.818], [1.564, 0.903, 0.636], [-0.0, 1.805, 6.363], [-0.0, 1.805, 8.272], [1.564, 0.903, 8.909], [1.564, 0.903, 5.727], [-1.564, 4.513, 1.273], [-1.564, 4.513, 3.182], [-0.0, 3.611, 3.818], [-0.0, 3.611, 0.636], [-1.564, 4.513, 6.363], [-1.564, 4.513, 8.272], [-0.0, 3.611, 8.909], [-0.0, 3.611, 5.727], [3.127, 1.805, 1.273], [3.127, 1.805, 3.182], [4.69, 0.903, 3.818], [4.69, 0.903, 0.636], [3.127, 1.805, 6.363], [3.127, 1.805, 8.272], [4.69, 0.903, 8.909], [4.69, 0.903, 5.727], [1.564, 4.513, 1.273], [1.564, 4.513, 3.182], [3.127, 3.611, 3.818], [3.127, 3.611, 0.636], [1.564, 4.513, 6.363], [1.564, 4.513, 8.272], [3.127, 3.611, 8.909], [3.127, 3.611, 5.727]]}, "structure_after_relaxing": {"cell_A": [[6.254, 0.0, 0.0], [-3.127, 5.416, 0.0], [0.0, 0.0, 10.191]], "symbols": ["Al", "N", "Al", "N", "Ga", "N", "Ga", "N", "Al", "N", "Al", "N", "Ga", "N", "Ga", "N", "Al", "N", "Ga", "N", "Al", "N", "Ga", "N", "Ga", "N", "Al", "N", "Ga", "N", "Al", "N"], "positions_A": [[0.003, 1.804, 1.288], [0.033, 1.822, 3.178], [1.567, 0.903, 3.787], [1.565, 0.901, 0.708], [0.01, 1.807, 6.345], [0.005, 1.806, 8.286], [1.571, 0.905, 8.938], [1.602, 0.92, 5.685], [-1.571, 4.511, 1.285], [-1.569, 4.513, 3.188], [-0.007, 3.61, 3.788], [-0.036, 3.591, 0.697], [-1.566, 4.515, 6.346], [-1.599, 4.498, 8.298], [-0.006, 3.613, 8.939], [-0.002, 3.612, 5.674], [3.124, 1.812, 1.277], [3.092, 1.83, 3.164], [4.685, 0.911, 3.81], [4.689, 0.943, 0.69], [3.119, 1.811, 6.35], [3.12, 1.847, 8.249], [4.681, 0.91, 8.922], [4.655, 0.922, 5.757], [1.573, 4.508, 1.28], [1.568, 4.475, 3.227], [3.133, 3.605, 3.803], [3.166, 3.588, 0.626], [1.567, 4.503, 6.356], [1.596, 4.492, 8.314], [3.13, 3.604, 8.921], [3.13, 3.569, 5.691]]}}, "superlattice_before_relaxing": {"cell_A": [[6.254, 0.0, 0.0], [-3.127, 5.416, 0.0], [0.0, 0.0, 30.128]], "symbols": ["Al", "N", "Al", "N", "Al", "N", "Al", "N", "Al", "N", "Al", "N", "Al", "N", "Al", "N", "Al", "N", "Al", "N", "Al", "N", "Al", "N", "Al", "N", "Al", "N", "Al", "N", "Al", "N", "Al", "N", "Al", "N", "Al", "N", "Al", "N", "Al", "N", "Al", "N", "Al", "N", "Al", "N", "Al", "N", "Al", "N", "Ga", "N", "Ga", "N", "Al", "N", "Al", "N", "Ga", "N", "Ga", "N", "Al", "N", "Ga", "N", "Al", "N", "Ga", "N", "Ga", "N", "Al", "N", "Ga", "N", "Al", "N", "Al", "N", "Al", "N", "Al", "N", "Al", "N", "Al", "N", "Ga", "N", "Ga", "N", "Al", "N"], "positions_A": [[0.0, 1.805, 1.215], [0.0, 1.805, 3.114], [1.564, 0.903, 3.688], [1.564, 0.903, 0.64], [0.0, 1.805, 6.162], [0.0, 1.805, 8.061], [1.564, 0.903, 8.635], [1.564, 0.903, 5.587], [0.0, 1.805, 11.109], [0.0, 1.805, 13.008], [1.564, 0.903, 13.582], [1.564, 0.903, 10.534], [-1.564, 4.513, 1.215], [-1.564, 4.513, 3.114], [0.0, 3.611, 3.688], [0.0, 3.611, 0.64], [-1.564, 4.513, 6.162], [-1.564, 4.513, 8.061], [0.0, 3.611, 8.635], [0.0, 3.611, 5.587], [-1.564, 4.513, 11.109], [-1.564, 4.513, 13.008], [0.0, 3.611, 13.582], [0.0, 3.611, 10.534], [3.127, 1.805, 1.215], [3.127, 1.805, 3.114], [4.69, 0.903, 3.688], [4.69, 0.903, 0.64], [3.127, 1.805, 6.162], [3.127, 1.805, 8.061], [4.69, 0.903, 8.635], [4.69, 0.903, 5.587], [3.127, 1.805, 11.109], [3.127, 1.805, 13.008], [4.69, 0.903, 13.582], [4.69, 0.903, 10.534], [1.564, 4.513, 1.215], [1.564, 4.513, 3.114], [3.127, 3.611, 3.688], [3.127, 3.611, 0.64], [1.564, 4.513, 6.162], [1.564, 4.513, 8.061], [3.127, 3.611, 8.635], [3.127, 3.611, 5.587], [1.564, 4.513, 11.109], [1.564, 4.513, 13.008], [3.127, 3.611, 13.582], [3.127, 3.611, 10.534], [0.003, 1.804, 16.129], [0.033, 1.822, 18.02], [1.567, 0.903, 18.628], [1.565, 0.901, 15.55], [0.01, 1.807, 21.187], [0.005, 1.806, 23.127], [1.571, 0.905, 23.779], [1.602, 0.92, 20.526], [-1.571, 4.511, 16.126], [-1.569, 4.513, 18.03], [-0.007, 3.61, 18.629], [-0.036, 3.591, 15.538], [-1.566, 4.515, 21.187], [-1.599, 4.498, 23.139], [-0.006, 3.613, 23.78], [-0.002, 3.612, 20.515], [3.124, 1.812, 16.118], [3.092, 1.83, 18.005], [4.685, 0.911, 18.651], [4.689, 0.943, 15.531], [3.119, 1.811, 21.192], [3.12, 1.847, 23.09], [4.681, 0.91, 23.763], [4.655, 0.922, 20.598], [1.573, 4.508, 16.121], [1.568, 4.475, 18.068], [3.133, 3.605, 18.644], [3.166, 3.588, 15.468], [1.567, 4.503, 21.197], [1.596, 4.492, 23.155], [3.13, 3.604, 23.762], [3.13, 3.569, 20.533], [0.003, 1.804, 26.32], [0.033, 1.822, 28.211], [1.567, 0.903, 28.819], [1.565, 0.901, 25.741], [-1.571, 4.511, 26.318], [-1.569, 4.513, 28.221], [-0.007, 3.61, 28.82], [-0.036, 3.591, 25.729], [3.124, 1.812, 26.31], [3.092, 1.83, 28.196], [4.685, 0.911, 28.842], [4.689, 0.943, 25.722], [1.573, 4.508, 26.312], [1.568, 4.475, 28.259], [3.133, 3.605, 28.835], [3.166, 3.588, 25.659]]}, "superlattice_after_relaxing": {"cell_A": [[6.254, 0.0, 0.0], [-3.127, 5.416, 0.0], [0.0, 0.0, 30.128]], "symbols": ["Al", "N", "Al", "N", "Al", "N", "Al", "N", "Al", "N", "Al", "N", "Al", "N", "Al", "N", "Al", "N", "Al", "N", "Al", "N", "Al", "N", "Al", "N", "Al", "N", "Al", "N", "Al", "N", "Al", "N", "Al", "N", "Al", "N", "Al", "N", "Al", "N", "Al", "N", "Al", "N", "Al", "N", "Al", "N", "Al", "N", "Ga", "N", "Ga", "N", "Al", "N", "Al", "N", "Ga", "N", "Ga", "N", "Al", "N", "Ga", "N", "Al", "N", "Ga", "N", "Ga", "N", "Al", "N", "Ga", "N", "Al", "N", "Al", "N", "Al", "N", "Al", "N", "Al", "N", "Al", "N", "Ga", "N", "Ga", "N", "Al", "N"], "positions_A": [[0.008, 1.809, 1.205], [0.003, 1.807, 3.101], [1.563, 0.902, 3.688], [1.564, 0.903, 0.599], [-0.001, 1.805, 6.165], [-0.001, 1.805, 8.062], [1.563, 0.903, 8.646], [1.563, 0.902, 5.583], [0.0, 1.805, 11.128], [0.001, 1.804, 13.024], [1.563, 0.901, 13.613], [1.563, 0.903, 10.541], [-1.562, 4.515, 1.195], [-1.564, 4.514, 3.095], [-0.001, 3.611, 3.686], [-0.003, 3.61, 0.605], [-1.564, 4.513, 6.167], [-1.564, 4.513, 8.063], [-0.0, 3.61, 8.648], [-0.001, 3.611, 5.582], [-1.564, 4.515, 11.126], [-1.564, 4.516, 13.02], [-0.005, 3.609, 13.607], [0.0, 3.61, 10.544], [3.119, 1.808, 1.209], [3.123, 1.806, 3.104], [4.691, 0.902, 3.681], [4.69, 0.906, 0.668], [3.127, 1.805, 6.166], [3.127, 1.805, 8.063], [4.69, 0.902, 8.649], [4.69, 0.902, 5.58], [3.125, 1.804, 11.129], [3.124, 1.804, 13.024], [4.69, 0.906, 13.61], [4.69, 0.902, 10.545], [1.563, 4.505, 1.201], [1.563, 4.51, 3.099], [3.127, 3.612, 3.686], [3.13, 3.609, 0.611], [1.563, 4.514, 6.166], [1.563, 4.514, 8.063], [3.126, 3.611, 8.649], [3.127, 3.611, 5.582], [1.562, 4.513, 11.133], [1.563, 4.513, 13.033], [3.131, 3.61, 13.609], [3.125, 3.611, 10.546], [0.003, 1.805, 16.108], [0.034, 1.824, 18.01], [1.567, 0.904, 18.615], [1.562, 0.9, 15.519], [0.011, 1.806, 21.178], [0.005, 1.805, 23.13], [1.572, 0.904, 23.773], [1.602, 0.921, 20.523], [-1.564, 4.515, 16.116], [-1.566, 4.514, 18.026], [-0.007, 3.609, 18.621], [-0.037, 3.591, 15.503], [-1.567, 4.515, 21.177], [-1.599, 4.497, 23.141], [-0.005, 3.613, 23.772], [-0.002, 3.611, 20.515], [3.123, 1.805, 16.102], [3.092, 1.827, 17.997], [4.686, 0.912, 18.637], [4.691, 0.942, 15.507], [3.12, 1.811, 21.182], [3.122, 1.847, 23.091], [4.682, 0.91, 23.761], [4.656, 0.922, 20.596], [1.564, 4.511, 16.116], [1.565, 4.476, 18.069], [3.134, 3.604, 18.628], [3.164, 3.592, 15.499], [1.569, 4.503, 21.188], [1.598, 4.492, 23.159], [3.132, 3.603, 23.761], [3.13, 3.568, 20.527], [0.005, 1.805, 26.317], [0.035, 1.826, 28.215], [1.564, 0.902, 28.819], [1.567, 0.901, 25.747], [-1.568, 4.511, 26.317], [-1.567, 4.512, 28.229], [-0.006, 3.609, 28.829], [-0.035, 3.592, 25.732], [3.125, 1.812, 26.314], [3.093, 1.831, 28.212], [4.691, 0.911, 28.842], [4.69, 0.943, 25.732], [1.573, 4.506, 26.313], [1.567, 4.474, 28.269], [3.134, 3.609, 28.84], [3.168, 3.587, 25.668]]}, "run_times": ["r²SCAN+rVV10 relaxation of a strained layer in VASP, 2 runs (4 to 32 atoms): 93 to 997 s each on 16 vCPUs (AMD EPYC, Intel Xeon).", "r²SCAN and HSE06 levels of a strained layer in VASP, 2 runs (4 to 32 atoms): 131 to 1,898 s each on 16 vCPUs (AMD EPYC).", "r²SCAN levels of a strained layer, without and with spin–orbit coupling, in VASP, 2 runs (4 to 32 atoms): 33 to 604 s each on 16 vCPUs (AMD EPYC).", "r²SCAN relaxation of the superlattice in VASP, 4 runs (96 atoms): 390 to 5,154 s each on 60 vCPUs (AMD EPYC)."]}